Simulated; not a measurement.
{"property": "formation energy and charge levels of a defect in a 2D semiconductor or insulator", "host": "monolayer PtS₂ (1T)", "formula": "PtS2", "defect": "an adatom of Sc", "symbol": "Sc_ad", "series": ["Adatoms on monolayer PtS₂, with what is put in changing", "Monolayers with Sc as an adatom, with the host changing"], "method": "Plane-wave PAW DFT in our DFT code, on a free-standing monolayer that repeats only in its plane, with no symmetry and no vibrations. r²SCAN+rVV10 made 104 rough relaxations in a cell of 36 sites at one k-point, from different sites, remade bonds, random moves and net spins, and from the lowest neutral shapes among 120 relaxations in a learned potential. The search had no starts from the learned potential PET-MAD. In 3,051 other cases its starts gave a neutral form over 0.1 eV (4% of a typical gap) below the other first starts' in 1.0%, and such a form of another defect in 2.4%. That test covered only neutral states. r²SCAN+rVV10 relaxed the lowest few at each charge in the main cell of 75 sites at Γ, and HSE06, which has no dispersion here, relaxed the lowest few of those, and each charge's shape at the next. r²SCAN+rVV10 also tried HSE06's lowest. rev-vdW-DF2 relaxed only r²SCAN+rVV10's lowest, or failing that HSE06's. Each of these three functionals has its own lattice, which is held. Forces were brought under 0.025 eV/Å. The charges from −2 to +2 were tried. The screened hybrid is a single point on HSE06's structure. It is r²SCAN with a share of exact exchange that follows the sheet's calculated screening, from 7% at short range to 100% at long range. Spin–orbit coupling is only in the values that name it, which are single points with any moment along the normal. Each listed charge's lowest state in the main cell was tested by our DFT code's search for lower electronic states. A charged cell is corrected to a lone defect by our own form of the dielectric-slab correction (after Komsa and others, Phys. Rev. X 4, 031044), with r²SCAN+rVV10's static polarisabilities and the far atoms' potentials.", "lab_check_and_known_error": "This kind missed its lab check for levels, sites and ionisation energies, and passed it for the type of doping. The levels were measured by tunnelling in Mo and W dichalcogenides on substrates, while these sheets are free, and are themselves uncertain by 0.1 to 0.35 eV. With spin–orbit shifts added, HSE06's one-electron levels missed 21 measured depths by 0.30 eV on average (14% of the gap, against a mark of 10%), mostly by being shallower, and ordered 87% of clearly different pairs rightly. Its charge transition levels missed 12 by 0.29 eV (15%), the screened hybrid's by 0.27 (14%), and both ordered only 55% rightly. HSE06 had the measured type of doping in 24 of 26 cases, and the site, shape or spin in 10 of 14, some of them measured on thicker crystals, and two hosts' ionisation energies missed by 3% on average. Before doubtful measurements were set aside those were 25 of 29, 10 of 15 and, for three hosts, 6%. No formation energy was checked against a measurement. In r²SCAN+rVV10, and mostly in Mo and W dichalcogenides, a cell about twice as large moved formation energies and levels by 0.02 eV on average (under 1% of the mean energy or gap), though a shallow carrier's can move by 0.2. In that functional VASP repeated 49 formation energies to 0.02 eV on average (0.7% of their mean size), and 99 levels to under 0.01 eV (0.3% of the gap). In 59 cases from across this kind, a search with three times the starts found an HSE06 state that was over 0.1 eV lower (4% of a typical gap) at 10 of 195 charges, by up to 0.85 eV, though at none in a Mo or W dichalcogenide.", "definitions": "A defect counts as named while its guests stay near their sites and no other atom leaves its own by most of a bond. Other defects of the same atoms, such as swaps, weren't searched in full. Charge transition levels are thermodynamic, between the lowest shapes and spins found at each charge, and include the weakly screened energy of charging a sheet in vacuum. Of the band gaps, only the screened hybrid's and G₀W₀'s have that energy too, so a level just beyond another method's edge (a negative depth) can be inside a free sheet's gap. The screened hybrid's depths can be a few tenths of an eV too large, as its gap is mostly wider than G₀W₀'s and lacks spin–orbit coupling. A substrate or a dielectric would narrow the gap, and make donors and acceptors shallower. A carrier spreads over the cell if its mean weight on the outer half of the atoms is over 60% of that on all. A charge that is only such a carrier isn't counted, and a method that doesn't hold a charge has no value for its levels. A defect that is positive at mid-gap acts as a donor, and one that is negative as an acceptor, while a neutral one may still be a deep trap. There two charges are given where a level lies within 0.1 eV, and a neutral defect's spread carrier counts as given up. The screening length is 2π times the in-plane polarisability. One-electron levels are Kohn–Sham eigenvalues above that method's valence band, aligned by the far atoms with no charge correction. They're among the ten bands on either side of the last filled one, less those that spread over the cell. Without spin or spin–orbit coupling each holds two electrons. HSE06's solid reservoirs have r²SCAN+rVV10's cells, which are scaled to its own minimum unless they hold layers, chains or molecules. In a limit that is rich in one of the host's elements, the monolayer sets the other's, and no further compound is considered. A method in which the monolayer is unstable against its elements has no such limits. Heights count from the bent sheet, and nearest atoms are in Å from the defect's middle, with z along the normal. Moments are Hirshfeld's. A small v is a vacancy.", "notes": ["HSE06 suits metals poorly, so its formation energies that rest on metallic Pt are less sure, though the levels don't rest on that. In HSE06, r²SCAN+rVV10 and rev-vdW-DF2 that metal has a cohesion of about 4.9, 6.1 and 5.9 eV an atom.", "In HSE06 and r²SCAN+rVV10 neutral Sc_ad is metastable, since the same atoms are lower as another defect, which is described at the end. No barrier between them was calculated, and no other neutral value is of that form.", "Sc_ad(+1) is counted, in r²SCAN+rVV10 and the runs that start from it, with another shape. There: One Sc lies 1.07 Å beyond the sheet's outer plane of atoms, with 3 S at 2.39 and 2.52 (×2) Å and 1 Pt at 2.46 Å. Of the host's atoms, these have drawn apart: Pt–S from 2.39 to 3.37 Å. The sheet bends by 0.1 Å across the cell.", "In HSE06 the level to the charge -2 lies well inside the conduction band, and isn't listed.", "In HSE06 the charge +2 is stable over less than 0.15 eV, which is within the method's error."], "host_values": {"lattice_constants_Å": {"HSE06": [3.525], "r²SCAN+rVV10": [3.524], "rev-vdW-DF2": [3.551]}, "bonds_in_HSE06_Å": {"Pt–S": [2.38]}, "band_gap_eV": {"HSE06": 2.69, "screened hybrid": 3.16, "r²SCAN+rVV10": 2.06, "rev-vdW-DF2": 1.76, "r²SCAN+rVV10 with spin–orbit coupling": 2.02, "G₀W₀ from r²SCAN, on HSE06's structure": 3.03}, "valence_band_from_the_vacuum_eV": {"HSE06": -7.02, "screened hybrid": -7.26, "r²SCAN+rVV10": -6.68, "rev-vdW-DF2": -6.56, "r²SCAN+rVV10 with spin–orbit coupling": -6.6}, "static_screening_length_in_r²SCAN+rVV10_Å": 37.1, "carriers_trapped_by_the_perfect_sheet": {"about": "In the same cells and methods, the sheet with no defect was searched for a pair of holes or of electrons that traps itself, from joined atoms and broken bonds, and in HSE06 for a single carrier, from a few distortions. A positive depth means that they are lower trapped than in the band, and a negative one that the state is metastable. No barrier to trapping was calculated, and none of this was checked against a measurement.", "states": [{"carriers": "an electron", "structure_in_HSE06": "No bond is made or broken. The largest moment is 0.37 μB, on Pt.", "transition": "(0/-1)", "below_the_conduction_band_eV": {"HSE06": -0.29, "screened hybrid": 0.0}}, {"carriers": "a hole", "structure_in_HSE06": "No bond is made or broken. The largest moment is 0.27 μB, on S.", "transition": "(+1/0)", "above_the_valence_band_eV": {"HSE06": -0.38}}]}, "formation_energy_eV_per_formula_unit": {"HSE06": -1.43, "r²SCAN+rVV10": -1.1, "rev-vdW-DF2": -0.99}}, "formation_energy_when_neutral_eV": {"caution": "Some of these results are doubtful; see the notes after them.", "from hcp Sc": {"HSE06": -0.61, "r²SCAN+rVV10": -0.55, "rev-vdW-DF2": -0.47}, "notes_on_the_results": {"caution": ["At the charge 0 the same atoms were 1.4 eV lower as another defect, in HSE06, which isn't counted."]}}, "energy_released_as_the_free_neutral_atom_joins_the_sheet_eV": {"HSE06": 4.15, "r²SCAN+rVV10": 4.72, "rev-vdW-DF2": 4.59}, "charge_with_the_Fermi_level_at_mid_gap": {"HSE06": "0", "screened hybrid": "0", "r²SCAN+rVV10": "0", "rev-vdW-DF2": "0"}, "charges_stable_within_the_gap": {"HSE06": [2, 1, 0, -1], "screened hybrid": [2, 1, 0, -1]}, "charge_transition_levels": [{"transition": "(+2/+1)", "caution": "Some of these results are doubtful; see the notes after them.", "from_the_vacuum_eV": {"HSE06": -6.94, "screened hybrid": -6.91, "r²SCAN+rVV10": -6.89, "rev-vdW-DF2": -6.92, "r²SCAN+rVV10 with spin–orbit coupling": -6.91}, "above_the_valence_band_eV": {"HSE06": 0.08, "screened hybrid": 0.35, "r²SCAN+rVV10": -0.21, "rev-vdW-DF2": -0.36, "r²SCAN+rVV10 with spin–orbit coupling": -0.31}, "below_the_conduction_band_eV": {"HSE06": 2.61, "screened hybrid": 2.81, "r²SCAN+rVV10": 2.27, "rev-vdW-DF2": 2.12, "r²SCAN+rVV10 with spin–orbit coupling": 2.32}, "notes_on_the_results": {"caution": ["At the charge +1, r²SCAN+rVV10 has another shape or spin than HSE06, and rev-vdW-DF2 starts from that."]}}, {"transition": "(+1/0)", "caution": "Some of these results are doubtful; see the notes after them.", "from_the_vacuum_eV": {"HSE06": -5.83, "screened hybrid": -5.84, "r²SCAN+rVV10": -5.78, "rev-vdW-DF2": -5.83, "r²SCAN+rVV10 with spin–orbit coupling": -5.74}, "above_the_valence_band_eV": {"HSE06": 1.19, "screened hybrid": 1.42, "r²SCAN+rVV10": 0.9, "rev-vdW-DF2": 0.73, "r²SCAN+rVV10 with spin–orbit coupling": 0.86}, "below_the_conduction_band_eV": {"HSE06": 1.5, "screened hybrid": 1.74, "r²SCAN+rVV10": 1.16, "rev-vdW-DF2": 1.03, "r²SCAN+rVV10 with spin–orbit coupling": 1.16}, "notes_on_the_results": {"caution": ["At the charge +1, r²SCAN+rVV10 has another shape or spin than HSE06, and rev-vdW-DF2 starts from that. At the charge 0 the same atoms were 1.4 eV lower as another defect, in HSE06, which isn't counted."]}}, {"transition": "(0/-1)", "caution": "Some of these results are doubtful; see the notes after them.", "from_the_vacuum_eV": {"HSE06": -5.08, "screened hybrid": -5.05, "r²SCAN+rVV10": -5.01, "rev-vdW-DF2": -5.11, "r²SCAN+rVV10 with spin–orbit coupling": -4.99}, "above_the_valence_band_eV": {"HSE06": 1.94, "screened hybrid": 2.21, "r²SCAN+rVV10": 1.67, "rev-vdW-DF2": 1.45, "r²SCAN+rVV10 with spin–orbit coupling": 1.61}, "below_the_conduction_band_eV": {"HSE06": 0.75, "screened hybrid": 0.95, "r²SCAN+rVV10": 0.4, "rev-vdW-DF2": 0.31, "r²SCAN+rVV10 with spin–orbit coupling": 0.4}, "notes_on_the_results": {"caution": ["At the charge 0 the same atoms were 1.4 eV lower as another defect, in HSE06, which isn't counted."]}}], "agreement_of_the_methods": "HSE06, r²SCAN+rVV10 and rev-vdW-DF2 agree on the sign of the formation energy from the elements, and span 0.14 eV, or 23% of the largest. HSE06, screened hybrid, r²SCAN+rVV10 and rev-vdW-DF2 agree on its charge at mid-gap. From the vacuum, the 4 functionals' (+2/+1) levels span 0.05 eV, or 2% of HSE06's gap. From the vacuum, the 4 functionals' (+1/0) levels span 0.06 eV, or 2% of HSE06's gap. From the vacuum, the 4 functionals' (0/-1) levels span 0.10 eV, or 4% of HSE06's gap.", "states": [{"charge": 2, "method": "HSE06", "net_spin_μB": 1, "structure": "One Sc lies 0.99 Å beyond the sheet's outer plane of atoms, in line with a site of S on the sheet's far side along the normal, with 3 S at 2.32, 2.38 and 2.41 Å and 3 Pt at 2.95, 3.00 and 3.10 Å. Of the host's atoms, these have drawn apart: Pt–S from 2.38 to 3.05 Å. The sheet bends by 0.2 Å across the cell.", "largest_moments_μB": ["S 0.36", "Pt 0.33", "S 0.08", "Sc 0.05"], "Bader_charges_e": ["Sc +1.82"], "one_electron_levels_in_the_gap_eV": {"HSE06": ["0.57: up, filled, 60% on S, 35% on Pt, 5% on Sc", "2.00: up, empty, 50% on S, 30% on Pt, 21% on Sc", "2.16: up, empty, 51% on S, 33% on Pt, 16% on Sc", "2.40: up, empty, 56% on S, 36% on Pt, 8% on Sc", "2.56: up, empty, 54% on S, 35% on Pt, 11% on Sc", "2.59: up, empty, 57% on S, 39% on Pt", "2.62: up, empty, 58% on S, 38% on Pt", "1.93: down, empty, 51% on S, 36% on Pt, 13% on Sc", "2.01: down, empty, 50% on S, 30% on Pt, 20% on Sc", "2.17: down, empty, 51% on S, 33% on Pt, 16% on Sc", "2.42: down, empty, 57% on S, 36% on Pt, 6% on Sc", "2.58: down, empty, 58% on S, 38% on Pt", "2.62: down, empty, 58% on S, 38% on Pt", "2.65: down, empty, 56% on S, 37% on Pt, 7% on Sc"], "r²SCAN+rVV10 with spin–orbit coupling": ["0.58: filled", "1.24: empty", "1.28: empty", "1.32: empty", "1.47 (×2): empty", "1.66 (×2): empty", "1.83 (×2): empty", "1.89 (×3): empty", "1.92: empty", "1.96 (×2): empty"]}, "charge_correction_eV": 3.65, "nearest_atoms": ["Sc 0.00 0.00 2.41", "S 2.14 0.66 1.79", "S -1.94 0.95 1.41", "S -0.10 -2.25 1.56", "Pt -0.12 1.91 0.17", "Pt 1.75 -1.23 0.31", "Pt -1.85 -1.18 0.22", "S 0.00 -0.17 -0.93"], "next_states_found": [{"higher_by_eV": {"HSE06": 0.16}, "net_spin_μB": 1, "structure": "One Sc lies 1.20 Å beyond the sheet's outer plane of atoms, in line with a site of S on the sheet's far side along the normal, with 3 S at 2.37 (×2) and 2.42 Å and 3 Pt at 3.12 and 3.16 (×2) Å. The sheet bends by 0.2 Å across the cell."}]}, {"charge": 1, "method": "HSE06", "net_spin_μB": 0, "structure": "One Sc lies 0.68 Å beyond the sheet's outer plane of atoms, in a hollow, with 4 S at 2.35, 2.41, 2.49 and 2.95 Å and 3 Pt at 2.59, 2.84 and 3.04 Å. Of the host's atoms, these have drawn apart: Pt–S from 2.38 to 3.43 Å. The sheet bends by 0.2 Å across the cell.", "Bader_charges_e": ["Sc +1.79"], "one_electron_levels_in_the_gap_eV": {"HSE06": ["0.85: filled, 65% on S, 28% on Pt, 6% on Sc", "2.19: empty, 54% on S, 35% on Pt, 10% on Sc", "2.38: empty, 53% on S, 36% on Pt, 11% on Sc", "2.50: empty, 59% on S, 39% on Pt", "2.56: empty, 58% on S, 36% on Pt, 6% on Sc"], "r²SCAN+rVV10 with spin–orbit coupling": ["0.66 (×2): filled", "1.57 (×2): empty", "1.77 (×2): empty", "1.81 (×2): empty", "1.91 (×2): empty"]}, "charge_correction_eV": 0.97, "nearest_atoms": ["Sc 0.00 0.00 2.11", "S 2.32 0.32 1.91", "S -2.17 0.76 1.39", "S -0.20 -2.44 1.61", "Pt -0.29 1.73 0.20", "Pt 1.71 -1.45 0.37", "S -0.07 -0.36 -0.82", "Pt -1.96 -1.37 0.24"], "next_states_found": [{"higher_by_eV": {"HSE06": 0.02}, "net_spin_μB": 0, "structure": "One Sc lies 1.05 Å beyond the sheet's outer plane of atoms, with 3 S at 2.38 and 2.51 (×2) Å and 1 Pt at 2.46 Å. Of the host's atoms, these have drawn apart: Pt–S from 2.38 to 3.38 Å. The sheet bends by 0.1 Å across the cell."}, {"higher_by_eV": {"HSE06": 0.17}, "net_spin_μB": 0, "structure": "One Sc lies 0.55 Å beyond the sheet's outer plane of atoms, in line with a site of S on the sheet's far side along the normal, with 4 S at 2.40 (×3) and 2.74 Å and 3 Pt at 2.75 and 2.80 (×2) Å. Of the host's atoms, these have drawn apart: Pt–S from 2.38 to 3.19 Å and Pt–S from 2.38 to 3.20 Å. The sheet bends by 0.3 Å across the cell. Its moments are opposed (a broken-symmetry state), so this isn't a true gap between multiplets."}]}, {"charge": 0, "method": "HSE06", "net_spin_μB": 1, "structure": "One Sc lies 0.47 Å beyond the sheet's outer plane of atoms, in line with a site of S on the sheet's far side along the normal, with 4 S at 2.42 (×2), 2.47 and 2.65 Å and 3 Pt at 2.62, 2.73 and 2.85 Å. Of the host's atoms, these have drawn apart: Pt–S from 2.38 to 3.15 Å and Pt–S from 2.38 to 3.42 Å. The sheet bends by 0.3 Å across the cell.", "largest_moments_μB": ["S 0.38", "Pt 0.36", "S 0.08"], "Bader_charges_e": ["Sc +1.79"], "one_electron_levels_in_the_gap_eV": {"HSE06": ["0.61: up, filled, 62% on S, 36% on Pt", "0.96: up, filled, 66% on S, 30% on Pt", "2.49: up, empty, 52% on S, 36% on Pt, 12% on Sc", "2.63: up, empty, 56% on S, 38% on Pt, 6% on Sc", "0.96: down, filled, 66% on S, 30% on Pt", "2.06: down, empty, 55% on S, 40% on Pt", "2.51: down, empty, 53% on S, 36% on Pt, 11% on Sc", "2.65: down, empty, 57% on S, 38% on Pt, 6% on Sc"], "r²SCAN+rVV10 with spin–orbit coupling": ["0.15 (×2): filled", "0.66: filled", "0.91 (×2): filled", "1.41: empty", "1.80 (×2): empty", "1.92 (×2): empty", "1.95: empty"]}, "nearest_atoms": ["Sc 0.00 0.00 1.90", "S 2.36 0.53 1.94", "S -2.12 1.00 1.27", "S 0.35 -2.45 1.87", "Pt -0.20 1.93 0.15", "S 0.06 -0.22 -0.74", "Pt 1.90 -1.29 0.43", "Pt -1.94 -1.13 0.16"], "next_states_found": [{"higher_by_eV": {"HSE06": 0.2}, "net_spin_μB": 1, "structure": "One Sc lies 0.80 Å beyond the sheet's outer plane of atoms, in a hollow, with 4 S at 2.35, 2.42 (×2) and 3.10 Å and 3 Pt at 2.60, 2.94 and 3.16 Å. Of the host's atoms, these have drawn apart: Pt–S from 2.38 to 2.85 Å and Pt–S from 2.38 to 3.44 Å. The sheet bends by 0.3 Å across the cell."}]}, {"charge": -1, "method": "HSE06", "net_spin_μB": 0, "structure": "One Sc lies 0.44 Å beyond the sheet's outer plane of atoms, in line with a site of S on the sheet's far side along the normal, with 4 S at 2.43, 2.48 (×2) and 2.60 Å and 3 Pt at 2.68 (×2) and 2.72 Å. Of the host's atoms, these have drawn apart: Pt–S from 2.38 to 2.88 Å (×2) and Pt–S from 2.38 to 3.38 Å (×2). The sheet bends by 0.3 Å across the cell.", "Bader_charges_e": ["Sc +1.78"], "one_electron_levels_in_the_gap_eV": {"HSE06": ["0.01: filled, 77% on S, 23% on Pt", "0.23: filled, 67% on S, 32% on Pt", "1.05 (×2): filled, 68% on S, 30% on Pt", "2.55: empty, 55% on S, 36% on Pt, 9% on Sc"], "r²SCAN+rVV10 with spin–orbit coupling": ["0.17 (×2): filled", "0.27 (×2): filled", "1.00 (×2): filled", "1.04 (×2): filled", "1.87 (×2): empty"]}, "charge_correction_eV": 0.7, "nearest_atoms": ["Sc 0.00 0.00 1.79", "S -2.02 1.17 1.09", "S 2.39 0.66 1.93", "S 0.62 -2.40 1.93", "S 0.21 -0.12 -0.79", "Pt -1.81 -0.97 0.07", "Pt -0.07 2.05 0.07", "Pt 2.04 -1.18 0.43"]}], "lowest_neutral_shapes_of_the_search": [{"method": "r²SCAN+rVV10, roughly, in the small cell", "above_the_lowest_eV": 0.0, "net_spin_μB": 1, "structure": "One Sc lies 0.50 Å beyond the sheet's outer plane of atoms, in line with a site of S on the sheet's far side along the normal, with 4 S at 2.40 (×2), 2.45 and 2.74 Å and 3 Pt at 2.62, 2.73 and 2.86 Å. Of the host's atoms, these have drawn apart: Pt–S from 2.39 to 3.00 Å and Pt–S from 2.39 to 3.39 Å. The sheet bends by 0.1 Å across the cell."}, {"method": "r²SCAN+rVV10, roughly, in the small cell", "above_the_lowest_eV": 0.18, "net_spin_μB": 1, "structure": "One Sc lies 0.84 Å beyond the sheet's outer plane of atoms, in a hollow, with 4 S at 2.35, 2.42 (×2) and 3.19 Å and 3 Pt at 2.61, 2.97 and 3.20 Å. Of the host's atoms, these have drawn apart: Pt–S from 2.39 to 3.40 Å."}, {"method": "r²SCAN+rVV10, roughly, in the small cell", "above_the_lowest_eV": 0.25, "net_spin_μB": 1, "structure": "One Sc lies 1.06 Å beyond the sheet's outer plane of atoms, in a hollow, with 3 S at 2.40 and 2.50 (×2) Å and 1 Pt at 2.47 Å. Of the host's atoms, these have drawn apart: Pt–S from 2.39 to 3.37 Å."}, {"method": "r²SCAN+rVV10, roughly, in the small cell", "above_the_lowest_eV": 0.51, "net_spin_μB": 3, "structure": "One Sc lies 0.69 Å beyond the sheet's outer plane of atoms, in line with a site of S on the sheet's far side along the normal, with 4 S at 2.35, 2.39 (×2) and 2.95 Å and 3 Pt at 2.83 and 2.86 (×2) Å. Of the host's atoms, these have drawn apart: Pt–S from 2.39 to 3.09 Å (×2). The sheet bends by 0.2 Å across the cell."}], "the_same_neutral_atoms_as_another_defect": {"lower_by_eV": {"HSE06": 1.39, "r²SCAN+rVV10": 1.46}, "method": "HSE06", "net_spin_μB": 1, "structure": "One Pt lies 1.72 Å along the normal and 0.31 Å sideways from a site of Pt, with 3 S at 2.28 (×2) and 2.41 Å and 1 Sc at 2.49 Å. From it, that site's other neighbours are 3 S at 3.63 and 4.11 (×2) Å. One Sc lies 0.72 Å along the normal and 0.15 Å sideways from a site of Pt, with 4 S at 2.45 (×2), 2.48 and 2.76 Å and 4 Pt at 2.49, 3.46 (×2) and 3.67 Å."}, "run_times": ["r²SCAN+rVV10 single point in our DFT code (36 atoms): 13 s on 4 vCPUs (AMD EPYC).", "r²SCAN+rVV10 rough relaxations of the search, up to eight in turn, in our DFT code, 18 runs (37 atoms): 43 to 4,645 s each on 4 vCPUs (AMD EPYC 9755).", "relaxations with a learned potential, and not DFT (37 atoms): 7 s on one shared H100.", "r²SCAN+rVV10 single point in our DFT code, 7 runs (75 to 76 atoms): 23 to 129 s each on 16 vCPUs (AMD EPYC, AMD EPYC 9755).", "r²SCAN+rVV10 relaxation in our DFT code, 17 runs (76 atoms): 96 to 326 s each on 16 vCPUs (AMD EPYC 9755).", "HSE06 single point in our DFT code (75 atoms): 12 s on one H200.", "HSE06 relaxation in our DFT code, 23 runs (76 atoms): 10 to 35 s each on one H100.", "r²SCAN+rVV10 search for a lower electronic state in our DFT code, 8 runs (76 atoms): 219 to 337 s each on 16 vCPUs (AMD EPYC 9755).", "HSE06 search for a lower electronic state in our DFT code, 7 runs (76 atoms): 19 to 40 s each on one H100.", "screened hybrid single point in our DFT code (75 atoms): 20 s on one H200.", "screened hybrid single point with a search for a lower electronic state in our DFT code, 5 runs (76 atoms): 35 to 68 s each on one H100.", "rev-vdW-DF2 single point in our DFT code (75 atoms): 12 s on 16 vCPUs (AMD EPYC).", "rev-vdW-DF2 relaxation with a search for a lower electronic state in our DFT code, 5 runs (76 atoms): 85 to 208 s each on 16 vCPUs (AMD EPYC 9755).", "r²SCAN+rVV10 spin–orbit single point in our DFT code (75 atoms): 12 s on one H200.", "r²SCAN+rVV10 spin–orbit single point with a search for a lower electronic state in our DFT code, 5 runs (76 atoms): 14 to 28 s each on one H100."]}